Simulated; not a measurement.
{"series": "interstitial H in a stack of monoclinic HfO₂(001) on amorphous SiO₂, by its depth at interface 1, monoclinic HfO₂(001) under amorphous SiO₂", "what_changes": "its depth, and with it the local bonds and strain, and the potential of any built-in field, which in a glass is an accident of this small cell", "about": "These values are gathered from the members' own records, and the series may have further members that aren't given here. A pair of members is compared in the methods that have both. The methods disagree on it if two put it in opposite orders, each by more than any stated margin, and it's otherwise too close to tell if one is within that margin. Signs are counted likewise. A percentage is null where the mean size is within the margin. Agreement between methods doesn't show that they're right.", "quantities": [{"quantity": "the formation energy of charge +1, in eV, with atoms exchanged with their elements and the Fermi level at the valence edge of monoclinic HfO₂", "methods_and_checks": ["Plane-wave PAW DFT, with waves that fade out about a cutoff of 510 eV and end at 561, the one k-point (¼, ¼, ¼) and 0.01 eV of Gaussian smearing. The meta-GGA r²SCAN and the screened hybrid HSE06 each relaxed all the atoms, at a fixed lattice. Each cell is a periodic stack of 200 to 350 atoms or so, and a charge's images are corrected for in a model of layered dielectrics. Each charge has the lowest form that a search found near that site with the charge kept at the defect. Where a level lies outside the stack's gap, one of its charges is only metastable, and may lie several eV over a form that gives its carrier to the bands. A layer's band edges are calculated apart, in the same functional on a k-mesh, and lined up by the potential at its inner atoms. They are the bulk material's, and lack a thin layer's confinement, though a monolayer's are those of the lone sheet. A crystal's have r²SCAN's shift from spin–orbit coupling, which nothing else has, and a glass's lie in the tails of its bands. Against 10 measured levels of dangling bonds at Si and SiC under SiO₂, HSE06 was 0.58 eV off on average (28% of the gap). That failed our check, as it did no better between like cases than predicting no change. On Si its +1/0 levels were on average 0.31 eV too low (28%), and its 0/−1 levels 0.13 eV too high (12%). On SiC those of a C adatom over a second-layer C, which may not be the measured centre, were 2.01 eV too high (62%). Against 46 measured levels of main-group defects in bulk crystals, placed in the middle of such stacks' channels, HSE06 gave a value for 43, and was 0.13 eV off on average (7% of the gap). That missed our marks, but beat predicting no change between like cases. Against 24 measured levels of transition metals placed likewise, HSE06 was 0.18 eV off on average (13% of the gap). That passed our check. Against 9 measured levels in insulators, which are less surely assigned, HSE06 gave a value for 7, and was 0.54 eV off on average (8% of the insulator's calculated gap), mostly too low. That missed our marks, but beat predicting no change between like cases. Against 36 measured valence offsets at insulators, HSE06 was 0.73 eV off on average (36% of their size), mostly too low. That missed our marks, but beat predicting no change between like cases. HSE06's isotropic hyperfine couplings were a median of 22% from 9 measured ones. That missed our marks, but beat predicting no change between like cases."], "members": [{"member": "4.8 Å into the monoclinic HfO₂ from interface 1, monoclinic HfO₂(001) under amorphous SiO₂ (started beside O52)", "note": "In HSE06's charge 0 the H is no atom or hydride, but still a proton on an anion, and each electron beyond charge +1 lies on the stack's own atoms beside it.", "HSE06": -2.65, "HISS": -3.26, "r²SCAN": -1.84}, {"member": "0.4 Å into the amorphous SiO₂ from interface 1, monoclinic HfO₂(001) under amorphous SiO₂ (started beside O114)", "note": "In charge 0 the atoms ended in different forms in HSE06 and r²SCAN, so part of their difference is one of structure. In HSE06's charge 0 the H is no atom or hydride, but still a proton on an anion, and each electron beyond charge +1 lies on the stack's own atoms beside it.", "HSE06": -3.78, "HISS": -4.47, "r²SCAN": -2.93}, {"member": "0.4 Å into the amorphous SiO₂ from interface 1, monoclinic HfO₂(001) under amorphous SiO₂ (started beside O191)", "note": "In HSE06's charge 0 the H is no atom or hydride, but still a proton on an anion, and each electron beyond charge +1 lies on the stack's own atoms beside it.", "HSE06": -3.68, "HISS": -4.39, "r²SCAN": -2.83}, {"member": "1.5 Å into the amorphous SiO₂ from interface 1, monoclinic HfO₂(001) under amorphous SiO₂ (started beside O227)", "note": "In HSE06's charge 0 the H is no atom or hydride, but still a proton on an anion, and each electron beyond charge +1 lies on the stack's own atoms beside it.", "HSE06": -3.53, "HISS": -4.11, "r²SCAN": -2.65}, {"member": "1.5 Å into the amorphous SiO₂ from interface 1, monoclinic HfO₂(001) under amorphous SiO₂ (started beside O266)", "note": "In HSE06's charge 0 the H is no atom or hydride, but still a proton on an anion, and each electron beyond charge +1 lies on the stack's own atoms beside it.", "HSE06": -3.53, "HISS": -4.11, "r²SCAN": -2.65}, {"member": "2.2 Å into the amorphous SiO₂ from interface 1, monoclinic HfO₂(001) under amorphous SiO₂ (started beside O211)", "note": "In HSE06 these atoms have left their sites in the clean stack, by up to 1.9 Å: in charge 0 and −1, O211. The energies and levels of such a charge include that rearrangement. In charge −1 the atoms ended in different forms in HSE06 and r²SCAN, so part of their difference is one of structure. In HSE06's charge 0 the H is no atom or hydride, but still a proton on an anion, and each electron beyond charge +1 lies on the stack's own atoms beside it.", "HSE06": -4.1, "HISS": -4.84, "r²SCAN": -3.18}, {"member": "6.7 Å into the amorphous SiO₂ from interface 1, monoclinic HfO₂(001) under amorphous SiO₂ (started beside O257)", "HSE06": -2.26, "HISS": -2.88, "r²SCAN": -1.43}], "agreement": {"margin": 0.05, "all methods": {"on_each_member's_sign": {"agree": 7, "disagree": 0}, "on_each_pair's_order": {"agree": 20, "disagree": 0, "too_close_to_tell": 1}}, "HISS against HSE06": {"on_each_member's_sign": {"agree": 7, "disagree": 0}, "on_each_pair's_order": {"agree": 20, "disagree": 0, "too_close_to_tell": 1}, "mean_difference": -0.647, "mean_absolute_difference_as_percent_of_the_mean_size": 19.3, "mean_absolute_difference_in_changes_between_members_as_percent_of_their_mean_size": 10.3}, "r²SCAN against HSE06": {"on_each_member's_sign": {"agree": 7, "disagree": 0}, "on_each_pair's_order": {"agree": 20, "disagree": 0, "too_close_to_tell": 1}, "mean_difference": 0.86, "mean_absolute_difference_as_percent_of_the_mean_size": 25.6, "mean_absolute_difference_in_changes_between_members_as_percent_of_their_mean_size": 5.8}}}, {"quantity": "the level +1/0, in eV over the valence edge of monoclinic HfO₂", "methods_and_checks": ["Plane-wave PAW DFT, with waves that fade out about a cutoff of 510 eV and end at 561, the one k-point (¼, ¼, ¼) and 0.01 eV of Gaussian smearing. The meta-GGA r²SCAN and the screened hybrid HSE06 each relaxed all the atoms, at a fixed lattice. Each cell is a periodic stack of 200 to 350 atoms or so, and a charge's images are corrected for in a model of layered dielectrics. Each charge has the lowest form that a search found near that site with the charge kept at the defect. Where a level lies outside the stack's gap, one of its charges is only metastable, and may lie several eV over a form that gives its carrier to the bands. A layer's band edges are calculated apart, in the same functional on a k-mesh, and lined up by the potential at its inner atoms. They are the bulk material's, and lack a thin layer's confinement, though a monolayer's are those of the lone sheet. A crystal's have r²SCAN's shift from spin–orbit coupling, which nothing else has, and a glass's lie in the tails of its bands. Against 10 measured levels of dangling bonds at Si and SiC under SiO₂, HSE06 was 0.58 eV off on average (28% of the gap). That failed our check, as it did no better between like cases than predicting no change. On Si its +1/0 levels were on average 0.31 eV too low (28%), and its 0/−1 levels 0.13 eV too high (12%). On SiC those of a C adatom over a second-layer C, which may not be the measured centre, were 2.01 eV too high (62%). Against 46 measured levels of main-group defects in bulk crystals, placed in the middle of such stacks' channels, HSE06 gave a value for 43, and was 0.13 eV off on average (7% of the gap). That missed our marks, but beat predicting no change between like cases. Against 24 measured levels of transition metals placed likewise, HSE06 was 0.18 eV off on average (13% of the gap). That passed our check. Against 9 measured levels in insulators, which are less surely assigned, HSE06 gave a value for 7, and was 0.54 eV off on average (8% of the insulator's calculated gap), mostly too low. That missed our marks, but beat predicting no change between like cases. Against 36 measured valence offsets at insulators, HSE06 was 0.73 eV off on average (36% of their size), mostly too low. That missed our marks, but beat predicting no change between like cases. HSE06's isotropic hyperfine couplings were a median of 22% from 9 measured ones. That missed our marks, but beat predicting no change between like cases."], "members": [{"member": "in charge +1, 4.8 Å into the monoclinic HfO₂ from interface 1, monoclinic HfO₂(001) under amorphous SiO₂; in charge 0, 4.7 Å into the monoclinic HfO₂ from interface 1, monoclinic HfO₂(001) under amorphous SiO₂ (started beside O52)", "note": "In HSE06 these two charges are never the lowest together. In HSE06's charge 0 the H is no atom or hydride, but still a proton on an anion, and each electron beyond charge +1 lies on the stack's own atoms beside it.", "HSE06": 5.33, "HISS": 6.08, "TASK": 5.08, "r²SCAN": 4.48}, {"member": "in charge +1, 0.4 Å into the amorphous SiO₂ from interface 1, monoclinic HfO₂(001) under amorphous SiO₂; in charge 0, 0.5 Å into the amorphous SiO₂ from interface 1, monoclinic HfO₂(001) under amorphous SiO₂ (started beside O114)", "note": "In HSE06 these two charges are never the lowest together. In charge 0 the atoms ended in different forms in HSE06 and r²SCAN, so part of their difference is one of structure. In HSE06's charge 0 the H is no atom or hydride, but still a proton on an anion, and each electron beyond charge +1 lies on the stack's own atoms beside it.", "HSE06": 5.38, "HISS": 6.11, "TASK": 5.1, "r²SCAN": 5.19}, {"member": "in charge +1, 0.4 Å into the amorphous SiO₂ from interface 1, monoclinic HfO₂(001) under amorphous SiO₂; in charge 0, 0.9 Å into the amorphous SiO₂ from interface 1, monoclinic HfO₂(001) under amorphous SiO₂ (started beside O191)", "note": "In HSE06 these two charges are never the lowest together. In HSE06's charge 0 the H is no atom or hydride, but still a proton on an anion, and each electron beyond charge +1 lies on the stack's own atoms beside it.", "HSE06": 5.91, "HISS": 6.7, "TASK": 5.73, "r²SCAN": 4.97}, {"member": "in charge +1, 1.5 Å into the amorphous SiO₂ from interface 1, monoclinic HfO₂(001) under amorphous SiO₂; in charge 0, 1.5 Å into the amorphous SiO₂ from interface 1, monoclinic HfO₂(001) under amorphous SiO₂ (started beside O227)", "note": "In HSE06 these two charges are never the lowest together. In HSE06's charge 0 the H is no atom or hydride, but still a proton on an anion, and each electron beyond charge +1 lies on the stack's own atoms beside it.", "HSE06": 5.27, "HISS": 5.94, "TASK": 4.93, "r²SCAN": 4.4}, {"member": "in charge +1, 1.5 Å into the amorphous SiO₂ from interface 1, monoclinic HfO₂(001) under amorphous SiO₂; in charge 0, 1.5 Å into the amorphous SiO₂ from interface 1, monoclinic HfO₂(001) under amorphous SiO₂ (started beside O266)", "note": "In HSE06 these two charges are never the lowest together. In HSE06's charge 0 the H is no atom or hydride, but still a proton on an anion, and each electron beyond charge +1 lies on the stack's own atoms beside it.", "HSE06": 5.27, "HISS": 5.94, "TASK": 4.92, "r²SCAN": 4.4}, {"member": "in charge +1, 2.2 Å into the amorphous SiO₂ from interface 1, monoclinic HfO₂(001) under amorphous SiO₂; in charge 0, 1.6 Å into the amorphous SiO₂ from interface 1, monoclinic HfO₂(001) under amorphous SiO₂ (started beside O211)", "note": "In HSE06 these two charges are never the lowest together. In HSE06 these atoms have left their sites in the clean stack, by up to 1.9 Å: in charge 0 and −1, O211. The energies and levels of such a charge include that rearrangement. In charge −1 the atoms ended in different forms in HSE06 and r²SCAN, so part of their difference is one of structure. In HSE06's charge 0 the H is no atom or hydride, but still a proton on an anion, and each electron beyond charge +1 lies on the stack's own atoms beside it.", "HSE06": 5.48, "HISS": 6.17, "TASK": 5.46, "r²SCAN": 4.59}, {"member": "in charge +1, 6.7 Å into the amorphous SiO₂ from interface 1, monoclinic HfO₂(001) under amorphous SiO₂; in charge 0, 6.3 Å into the amorphous SiO₂ from interface 1, monoclinic HfO₂(001) under amorphous SiO₂ (started beside O257)", "note": "In HSE06 these two charges are never the lowest together.", "HSE06": 4.57, "HISS": 5.18, "TASK": 3.89, "r²SCAN": 3.7}], "agreement": {"margin": 0.05, "HISS against HSE06": {"on_each_member's_sign": {"agree": 7, "disagree": 0}, "on_each_pair's_order": {"agree": 19, "disagree": 0, "too_close_to_tell": 2}, "mean_difference": 0.701, "mean_absolute_difference_as_percent_of_the_mean_size": 13.2, "mean_absolute_difference_in_changes_between_members_as_percent_of_their_mean_size": 16.7}, "TASK against HSE06": {"on_each_member's_sign": {"agree": 7, "disagree": 0}, "on_each_pair's_order": {"agree": 19, "disagree": 0, "too_close_to_tell": 2}, "mean_difference": -0.3, "mean_absolute_difference_as_percent_of_the_mean_size": 5.6, "mean_absolute_difference_in_changes_between_members_as_percent_of_their_mean_size": 53.0}, "r²SCAN against HSE06": {"on_each_member's_sign": {"agree": 7, "disagree": 0}, "on_each_pair's_order": {"agree": 17, "disagree": 2, "too_close_to_tell": 2}, "mean_difference": -0.783, "mean_absolute_difference_as_percent_of_the_mean_size": 14.7, "mean_absolute_difference_in_changes_between_members_as_percent_of_their_mean_size": 51.2}}}, {"quantity": "the formation energy of charge 0, in eV, with atoms exchanged with their elements", "methods_and_checks": ["Plane-wave PAW DFT, with waves that fade out about a cutoff of 510 eV and end at 561, the one k-point (¼, ¼, ¼) and 0.01 eV of Gaussian smearing. The meta-GGA r²SCAN and the screened hybrid HSE06 each relaxed all the atoms, at a fixed lattice. Each cell is a periodic stack of 200 to 350 atoms or so, and a charge's images are corrected for in a model of layered dielectrics. Each charge has the lowest form that a search found near that site with the charge kept at the defect. Where a level lies outside the stack's gap, one of its charges is only metastable, and may lie several eV over a form that gives its carrier to the bands. A layer's band edges are calculated apart, in the same functional on a k-mesh, and lined up by the potential at its inner atoms. They are the bulk material's, and lack a thin layer's confinement, though a monolayer's are those of the lone sheet. A crystal's have r²SCAN's shift from spin–orbit coupling, which nothing else has, and a glass's lie in the tails of its bands. Against 10 measured levels of dangling bonds at Si and SiC under SiO₂, HSE06 was 0.58 eV off on average (28% of the gap). That failed our check, as it did no better between like cases than predicting no change. On Si its +1/0 levels were on average 0.31 eV too low (28%), and its 0/−1 levels 0.13 eV too high (12%). On SiC those of a C adatom over a second-layer C, which may not be the measured centre, were 2.01 eV too high (62%). Against 46 measured levels of main-group defects in bulk crystals, placed in the middle of such stacks' channels, HSE06 gave a value for 43, and was 0.13 eV off on average (7% of the gap). That missed our marks, but beat predicting no change between like cases. Against 24 measured levels of transition metals placed likewise, HSE06 was 0.18 eV off on average (13% of the gap). That passed our check. Against 9 measured levels in insulators, which are less surely assigned, HSE06 gave a value for 7, and was 0.54 eV off on average (8% of the insulator's calculated gap), mostly too low. That missed our marks, but beat predicting no change between like cases. Against 36 measured valence offsets at insulators, HSE06 was 0.73 eV off on average (36% of their size), mostly too low. That missed our marks, but beat predicting no change between like cases. HSE06's isotropic hyperfine couplings were a median of 22% from 9 measured ones. That missed our marks, but beat predicting no change between like cases."], "members": [{"member": "4.7 Å into the monoclinic HfO₂ from interface 1, monoclinic HfO₂(001) under amorphous SiO₂ (started beside O52)", "note": "In HSE06's charge 0 the H is no atom or hydride, but still a proton on an anion, and each electron beyond charge +1 lies on the stack's own atoms beside it.", "HSE06": 2.68, "HISS": 2.82, "r²SCAN": 2.64}, {"member": "0.5 Å into the amorphous SiO₂ from interface 1, monoclinic HfO₂(001) under amorphous SiO₂ (started beside O114)", "note": "In charge 0 the atoms ended in different forms in HSE06 and r²SCAN, so part of their difference is one of structure. In HSE06's charge 0 the H is no atom or hydride, but still a proton on an anion, and each electron beyond charge +1 lies on the stack's own atoms beside it.", "HSE06": 1.59, "HISS": 1.64, "r²SCAN": 2.26}, {"member": "0.9 Å into the amorphous SiO₂ from interface 1, monoclinic HfO₂(001) under amorphous SiO₂ (started beside O191)", "note": "In HSE06's charge 0 the H is no atom or hydride, but still a proton on an anion, and each electron beyond charge +1 lies on the stack's own atoms beside it.", "HSE06": 2.23, "HISS": 2.31, "r²SCAN": 2.13}, {"member": "1.5 Å into the amorphous SiO₂ from interface 1, monoclinic HfO₂(001) under amorphous SiO₂ (started beside O227)", "note": "In HSE06's charge 0 the H is no atom or hydride, but still a proton on an anion, and each electron beyond charge +1 lies on the stack's own atoms beside it.", "HSE06": 1.73, "HISS": 1.83, "r²SCAN": 1.75}, {"member": "1.5 Å into the amorphous SiO₂ from interface 1, monoclinic HfO₂(001) under amorphous SiO₂ (started beside O266)", "note": "In HSE06's charge 0 the H is no atom or hydride, but still a proton on an anion, and each electron beyond charge +1 lies on the stack's own atoms beside it.", "HSE06": 1.73, "HISS": 1.83, "r²SCAN": 1.75}, {"member": "1.6 Å into the amorphous SiO₂ from interface 1, monoclinic HfO₂(001) under amorphous SiO₂ (started beside O211)", "note": "In HSE06 these atoms have left their sites in the clean stack, by up to 1.9 Å: in charge 0 and −1, O211. The energies and levels of such a charge include that rearrangement. In charge −1 the atoms ended in different forms in HSE06 and r²SCAN, so part of their difference is one of structure. In HSE06's charge 0 the H is no atom or hydride, but still a proton on an anion, and each electron beyond charge +1 lies on the stack's own atoms beside it.", "HSE06": 1.38, "HISS": 1.33, "r²SCAN": 1.41}, {"member": "6.3 Å into the amorphous SiO₂ from interface 1, monoclinic HfO₂(001) under amorphous SiO₂ (started beside O257)", "HSE06": 2.32, "HISS": 2.3, "r²SCAN": 2.27}], "agreement": {"margin": 0.05, "all methods": {"on_each_member's_sign": {"agree": 7, "disagree": 0}, "on_each_pair's_order": {"agree": 15, "disagree": 3, "too_close_to_tell": 3}}, "HISS against HSE06": {"on_each_member's_sign": {"agree": 7, "disagree": 0}, "on_each_pair's_order": {"agree": 19, "disagree": 0, "too_close_to_tell": 2}, "mean_difference": 0.0571, "mean_absolute_difference_as_percent_of_the_mean_size": 4.0, "mean_absolute_difference_in_changes_between_members_as_percent_of_their_mean_size": 14.7}, "r²SCAN against HSE06": {"on_each_member's_sign": {"agree": 7, "disagree": 0}, "on_each_pair's_order": {"agree": 16, "disagree": 3, "too_close_to_tell": 2}, "mean_difference": 0.0786, "mean_absolute_difference_as_percent_of_the_mean_size": 6.8, "mean_absolute_difference_in_changes_between_members_as_percent_of_their_mean_size": 43.2}}}, {"quantity": "the level +1/−1, in eV over the valence edge of monoclinic HfO₂", "methods_and_checks": ["Plane-wave PAW DFT, with waves that fade out about a cutoff of 510 eV and end at 561, the one k-point (¼, ¼, ¼) and 0.01 eV of Gaussian smearing. The meta-GGA r²SCAN and the screened hybrid HSE06 each relaxed all the atoms, at a fixed lattice. Each cell is a periodic stack of 200 to 350 atoms or so, and a charge's images are corrected for in a model of layered dielectrics. Each charge has the lowest form that a search found near that site with the charge kept at the defect. Where a level lies outside the stack's gap, one of its charges is only metastable, and may lie several eV over a form that gives its carrier to the bands. A layer's band edges are calculated apart, in the same functional on a k-mesh, and lined up by the potential at its inner atoms. They are the bulk material's, and lack a thin layer's confinement, though a monolayer's are those of the lone sheet. A crystal's have r²SCAN's shift from spin–orbit coupling, which nothing else has, and a glass's lie in the tails of its bands. Against 10 measured levels of dangling bonds at Si and SiC under SiO₂, HSE06 was 0.58 eV off on average (28% of the gap). That failed our check, as it did no better between like cases than predicting no change. On Si its +1/0 levels were on average 0.31 eV too low (28%), and its 0/−1 levels 0.13 eV too high (12%). On SiC those of a C adatom over a second-layer C, which may not be the measured centre, were 2.01 eV too high (62%). Against 46 measured levels of main-group defects in bulk crystals, placed in the middle of such stacks' channels, HSE06 gave a value for 43, and was 0.13 eV off on average (7% of the gap). That missed our marks, but beat predicting no change between like cases. Against 24 measured levels of transition metals placed likewise, HSE06 was 0.18 eV off on average (13% of the gap). That passed our check. Against 9 measured levels in insulators, which are less surely assigned, HSE06 gave a value for 7, and was 0.54 eV off on average (8% of the insulator's calculated gap), mostly too low. That missed our marks, but beat predicting no change between like cases. Against 36 measured valence offsets at insulators, HSE06 was 0.73 eV off on average (36% of their size), mostly too low. That missed our marks, but beat predicting no change between like cases. HSE06's isotropic hyperfine couplings were a median of 22% from 9 measured ones. That missed our marks, but beat predicting no change between like cases."], "members": [{"member": "in charge +1, 4.8 Å into the monoclinic HfO₂ from interface 1, monoclinic HfO₂(001) under amorphous SiO₂; in charge −1, 4.5 Å into the monoclinic HfO₂ from interface 1, monoclinic HfO₂(001) under amorphous SiO₂ (started beside O52)", "note": "In HSE06's charge 0 the H is no atom or hydride, but still a proton on an anion, and each electron beyond charge +1 lies on the stack's own atoms beside it.", "HSE06": 4.04, "HISS": 4.7, "TASK": 3.55, "r²SCAN": 3.23}, {"member": "in charge +1, 0.4 Å into the amorphous SiO₂ from interface 1, monoclinic HfO₂(001) under amorphous SiO₂; in charge −1, 1.2 Å into the monoclinic HfO₂ from interface 1, monoclinic HfO₂(001) under amorphous SiO₂ (started beside O114)", "note": "In charge 0 the atoms ended in different forms in HSE06 and r²SCAN, so part of their difference is one of structure. In HSE06's charge 0 the H is no atom or hydride, but still a proton on an anion, and each electron beyond charge +1 lies on the stack's own atoms beside it.", "HSE06": 4.3, "HISS": 4.98, "TASK": 3.76, "r²SCAN": 3.47}, {"member": "in charge +1, 0.4 Å into the amorphous SiO₂ from interface 1, monoclinic HfO₂(001) under amorphous SiO₂; in charge −1, 1.3 Å into the amorphous SiO₂ from interface 1, monoclinic HfO₂(001) under amorphous SiO₂ (started beside O191)", "note": "In HSE06's charge 0 the H is no atom or hydride, but still a proton on an anion, and each electron beyond charge +1 lies on the stack's own atoms beside it.", "HSE06": 4.34, "HISS": 5.02, "TASK": 3.95, "r²SCAN": 3.48}, {"member": "in charge +1, 1.5 Å into the amorphous SiO₂ from interface 1, monoclinic HfO₂(001) under amorphous SiO₂; in charge −1, 0.8 Å into the amorphous SiO₂ from interface 1, monoclinic HfO₂(001) under amorphous SiO₂ (started beside O227)", "note": "In HSE06's charge 0 the H is no atom or hydride, but still a proton on an anion, and each electron beyond charge +1 lies on the stack's own atoms beside it.", "HSE06": 4.05, "HISS": 4.66, "TASK": 3.58, "r²SCAN": 3.19}, {"member": "in charge +1, 1.5 Å into the amorphous SiO₂ from interface 1, monoclinic HfO₂(001) under amorphous SiO₂; in charge −1, 1.5 Å into the amorphous SiO₂ from interface 1, monoclinic HfO₂(001) under amorphous SiO₂ (started beside O266)", "note": "In HSE06's charge 0 the H is no atom or hydride, but still a proton on an anion, and each electron beyond charge +1 lies on the stack's own atoms beside it.", "HSE06": 4.1, "HISS": 4.72, "TASK": 3.51, "r²SCAN": 3.29}, {"member": "in charge +1, 2.2 Å into the amorphous SiO₂ from interface 1, monoclinic HfO₂(001) under amorphous SiO₂; in charge −1, 2.3 Å into the amorphous SiO₂ from interface 1, monoclinic HfO₂(001) under amorphous SiO₂ (started beside O211)", "note": "In HSE06 these atoms have left their sites in the clean stack, by up to 1.9 Å: in charge 0 and −1, O211. The energies and levels of such a charge include that rearrangement. In charge −1 the atoms ended in different forms in HSE06 and r²SCAN, so part of their difference is one of structure. In HSE06's charge 0 the H is no atom or hydride, but still a proton on an anion, and each electron beyond charge +1 lies on the stack's own atoms beside it.", "HSE06": 4.33, "HISS": 4.99, "TASK": 4.0, "r²SCAN": 3.46}, {"member": "in charge +1, 6.7 Å into the amorphous SiO₂ from interface 1, monoclinic HfO₂(001) under amorphous SiO₂; in charge −1, 5.2 Å into the amorphous SiO₂ from interface 2, monoclinic HfO₂(001) over amorphous SiO₂ (started beside O257)", "HSE06": 3.94, "HISS": 4.64, "TASK": 3.2, "r²SCAN": 3.11}], "agreement": {"margin": 0.05, "HISS against HSE06": {"on_each_member's_sign": {"agree": 7, "disagree": 0}, "on_each_pair's_order": {"agree": 14, "disagree": 0, "too_close_to_tell": 7}, "mean_difference": 0.659, "mean_absolute_difference_as_percent_of_the_mean_size": 15.8, "mean_absolute_difference_in_changes_between_members_as_percent_of_their_mean_size": 20.2}, "TASK against HSE06": {"on_each_member's_sign": {"agree": 7, "disagree": 0}, "on_each_pair's_order": {"agree": 15, "disagree": 0, "too_close_to_tell": 6}, "mean_difference": -0.507, "mean_absolute_difference_as_percent_of_the_mean_size": 12.2, "mean_absolute_difference_in_changes_between_members_as_percent_of_their_mean_size": 83.7}, "r²SCAN against HSE06": {"on_each_member's_sign": {"agree": 7, "disagree": 0}, "on_each_pair's_order": {"agree": 16, "disagree": 0, "too_close_to_tell": 5}, "mean_difference": -0.839, "mean_absolute_difference_as_percent_of_the_mean_size": 20.2, "mean_absolute_difference_in_changes_between_members_as_percent_of_their_mean_size": 15.3}}}, {"quantity": "the level 0/−1, in eV over the valence edge of monoclinic HfO₂", "methods_and_checks": ["Plane-wave PAW DFT, with waves that fade out about a cutoff of 510 eV and end at 561, the one k-point (¼, ¼, ¼) and 0.01 eV of Gaussian smearing. The meta-GGA r²SCAN and the screened hybrid HSE06 each relaxed all the atoms, at a fixed lattice. Each cell is a periodic stack of 200 to 350 atoms or so, and a charge's images are corrected for in a model of layered dielectrics. Each charge has the lowest form that a search found near that site with the charge kept at the defect. Where a level lies outside the stack's gap, one of its charges is only metastable, and may lie several eV over a form that gives its carrier to the bands. A layer's band edges are calculated apart, in the same functional on a k-mesh, and lined up by the potential at its inner atoms. They are the bulk material's, and lack a thin layer's confinement, though a monolayer's are those of the lone sheet. A crystal's have r²SCAN's shift from spin–orbit coupling, which nothing else has, and a glass's lie in the tails of its bands. Against 10 measured levels of dangling bonds at Si and SiC under SiO₂, HSE06 was 0.58 eV off on average (28% of the gap). That failed our check, as it did no better between like cases than predicting no change. On Si its +1/0 levels were on average 0.31 eV too low (28%), and its 0/−1 levels 0.13 eV too high (12%). On SiC those of a C adatom over a second-layer C, which may not be the measured centre, were 2.01 eV too high (62%). Against 46 measured levels of main-group defects in bulk crystals, placed in the middle of such stacks' channels, HSE06 gave a value for 43, and was 0.13 eV off on average (7% of the gap). That missed our marks, but beat predicting no change between like cases. Against 24 measured levels of transition metals placed likewise, HSE06 was 0.18 eV off on average (13% of the gap). That passed our check. Against 9 measured levels in insulators, which are less surely assigned, HSE06 gave a value for 7, and was 0.54 eV off on average (8% of the insulator's calculated gap), mostly too low. That missed our marks, but beat predicting no change between like cases. Against 36 measured valence offsets at insulators, HSE06 was 0.73 eV off on average (36% of their size), mostly too low. That missed our marks, but beat predicting no change between like cases. HSE06's isotropic hyperfine couplings were a median of 22% from 9 measured ones. That missed our marks, but beat predicting no change between like cases."], "members": [{"member": "in charge 0, 4.7 Å into the monoclinic HfO₂ from interface 1, monoclinic HfO₂(001) under amorphous SiO₂; in charge −1, 4.5 Å into the monoclinic HfO₂ from interface 1, monoclinic HfO₂(001) under amorphous SiO₂ (started beside O52)", "note": "In HSE06 these two charges are never the lowest together. In HSE06's charge 0 the H is no atom or hydride, but still a proton on an anion, and each electron beyond charge +1 lies on the stack's own atoms beside it.", "HSE06": 2.74, "HISS": 3.31, "TASK": 2.03, "r²SCAN": 1.97}, {"member": "in charge 0, 0.5 Å into the amorphous SiO₂ from interface 1, monoclinic HfO₂(001) under amorphous SiO₂; in charge −1, 1.2 Å into the monoclinic HfO₂ from interface 1, monoclinic HfO₂(001) under amorphous SiO₂ (started beside O114)", "note": "In HSE06 these two charges are never the lowest together. In charge 0 the atoms ended in different forms in HSE06 and r²SCAN, so part of their difference is one of structure. In HSE06's charge 0 the H is no atom or hydride, but still a proton on an anion, and each electron beyond charge +1 lies on the stack's own atoms beside it.", "HSE06": 3.22, "HISS": 3.84, "TASK": 2.42, "r²SCAN": 1.76}, {"member": "in charge 0, 0.9 Å into the amorphous SiO₂ from interface 1, monoclinic HfO₂(001) under amorphous SiO₂; in charge −1, 1.3 Å into the amorphous SiO₂ from interface 1, monoclinic HfO₂(001) under amorphous SiO₂ (started beside O191)", "note": "In HSE06 these two charges are never the lowest together. In HSE06's charge 0 the H is no atom or hydride, but still a proton on an anion, and each electron beyond charge +1 lies on the stack's own atoms beside it.", "HSE06": 2.77, "HISS": 3.35, "TASK": 2.17, "r²SCAN": 2.0}, {"member": "in charge 0, 1.5 Å into the amorphous SiO₂ from interface 1, monoclinic HfO₂(001) under amorphous SiO₂; in charge −1, 0.8 Å into the amorphous SiO₂ from interface 1, monoclinic HfO₂(001) under amorphous SiO₂ (started beside O227)", "note": "In HSE06 these two charges are never the lowest together. In HSE06's charge 0 the H is no atom or hydride, but still a proton on an anion, and each electron beyond charge +1 lies on the stack's own atoms beside it.", "HSE06": 2.83, "HISS": 3.38, "TASK": 2.23, "r²SCAN": 1.99}, {"member": "in charge 0, 1.5 Å into the amorphous SiO₂ from interface 1, monoclinic HfO₂(001) under amorphous SiO₂; in charge −1, 1.5 Å into the amorphous SiO₂ from interface 1, monoclinic HfO₂(001) under amorphous SiO₂ (started beside O266)", "note": "In HSE06 these two charges are never the lowest together. In HSE06's charge 0 the H is no atom or hydride, but still a proton on an anion, and each electron beyond charge +1 lies on the stack's own atoms beside it.", "HSE06": 2.93, "HISS": 3.51, "TASK": 2.1, "r²SCAN": 2.18}, {"member": "in charge 0, 1.6 Å into the amorphous SiO₂ from interface 1, monoclinic HfO₂(001) under amorphous SiO₂; in charge −1, 2.3 Å into the amorphous SiO₂ from interface 1, monoclinic HfO₂(001) under amorphous SiO₂ (started beside O211)", "note": "In HSE06 these two charges are never the lowest together. In HSE06 these atoms have left their sites in the clean stack, by up to 1.9 Å: in charge 0 and −1, O211. The energies and levels of such a charge include that rearrangement. In charge −1 the atoms ended in different forms in HSE06 and r²SCAN, so part of their difference is one of structure. In HSE06's charge 0 the H is no atom or hydride, but still a proton on an anion, and each electron beyond charge +1 lies on the stack's own atoms beside it.", "HSE06": 3.17, "HISS": 3.81, "TASK": 2.54, "r²SCAN": 2.32}, {"member": "in charge 0, 6.3 Å into the amorphous SiO₂ from interface 1, monoclinic HfO₂(001) under amorphous SiO₂; in charge −1, 5.2 Å into the amorphous SiO₂ from interface 2, monoclinic HfO₂(001) over amorphous SiO₂ (started beside O257)", "note": "In HSE06 these two charges are never the lowest together.", "HSE06": 3.3, "HISS": 4.1, "TASK": 2.5, "r²SCAN": 2.51}], "agreement": {"margin": 0.05, "HISS against HSE06": {"on_each_member's_sign": {"agree": 7, "disagree": 0}, "on_each_pair's_order": {"agree": 18, "disagree": 0, "too_close_to_tell": 3}, "mean_difference": 0.62, "mean_absolute_difference_as_percent_of_the_mean_size": 20.7, "mean_absolute_difference_in_changes_between_members_as_percent_of_their_mean_size": 31.8}, "TASK against HSE06": {"on_each_member's_sign": {"agree": 7, "disagree": 0}, "on_each_pair's_order": {"agree": 16, "disagree": 2, "too_close_to_tell": 3}, "mean_difference": -0.71, "mean_absolute_difference_as_percent_of_the_mean_size": 23.7, "mean_absolute_difference_in_changes_between_members_as_percent_of_their_mean_size": 43.2}, "r²SCAN against HSE06": {"on_each_member's_sign": {"agree": 7, "disagree": 0}, "on_each_pair's_order": {"agree": 13, "disagree": 4, "too_close_to_tell": 4}, "mean_difference": -0.89, "mean_absolute_difference_as_percent_of_the_mean_size": 29.7, "mean_absolute_difference_in_changes_between_members_as_percent_of_their_mean_size": 80.8}}}, {"quantity": "the formation energy of charge −1, in eV, with atoms exchanged with their elements and the Fermi level at the valence edge of monoclinic HfO₂", "methods_and_checks": ["Plane-wave PAW DFT, with waves that fade out about a cutoff of 510 eV and end at 561, the one k-point (¼, ¼, ¼) and 0.01 eV of Gaussian smearing. The meta-GGA r²SCAN and the screened hybrid HSE06 each relaxed all the atoms, at a fixed lattice. Each cell is a periodic stack of 200 to 350 atoms or so, and a charge's images are corrected for in a model of layered dielectrics. Each charge has the lowest form that a search found near that site with the charge kept at the defect. Where a level lies outside the stack's gap, one of its charges is only metastable, and may lie several eV over a form that gives its carrier to the bands. A layer's band edges are calculated apart, in the same functional on a k-mesh, and lined up by the potential at its inner atoms. They are the bulk material's, and lack a thin layer's confinement, though a monolayer's are those of the lone sheet. A crystal's have r²SCAN's shift from spin–orbit coupling, which nothing else has, and a glass's lie in the tails of its bands. Against 10 measured levels of dangling bonds at Si and SiC under SiO₂, HSE06 was 0.58 eV off on average (28% of the gap). That failed our check, as it did no better between like cases than predicting no change. On Si its +1/0 levels were on average 0.31 eV too low (28%), and its 0/−1 levels 0.13 eV too high (12%). On SiC those of a C adatom over a second-layer C, which may not be the measured centre, were 2.01 eV too high (62%). Against 46 measured levels of main-group defects in bulk crystals, placed in the middle of such stacks' channels, HSE06 gave a value for 43, and was 0.13 eV off on average (7% of the gap). That missed our marks, but beat predicting no change between like cases. Against 24 measured levels of transition metals placed likewise, HSE06 was 0.18 eV off on average (13% of the gap). That passed our check. Against 9 measured levels in insulators, which are less surely assigned, HSE06 gave a value for 7, and was 0.54 eV off on average (8% of the insulator's calculated gap), mostly too low. That missed our marks, but beat predicting no change between like cases. Against 36 measured valence offsets at insulators, HSE06 was 0.73 eV off on average (36% of their size), mostly too low. That missed our marks, but beat predicting no change between like cases. HSE06's isotropic hyperfine couplings were a median of 22% from 9 measured ones. That missed our marks, but beat predicting no change between like cases."], "members": [{"member": "4.5 Å into the monoclinic HfO₂ from interface 1, monoclinic HfO₂(001) under amorphous SiO₂ (started beside O52)", "note": "In HSE06's charge 0 the H is no atom or hydride, but still a proton on an anion, and each electron beyond charge +1 lies on the stack's own atoms beside it.", "HSE06": 5.42, "HISS": 6.14, "r²SCAN": 4.61}, {"member": "1.2 Å into the monoclinic HfO₂ from interface 1, monoclinic HfO₂(001) under amorphous SiO₂ (started beside O114)", "note": "In charge 0 the atoms ended in different forms in HSE06 and r²SCAN, so part of their difference is one of structure. In HSE06's charge 0 the H is no atom or hydride, but still a proton on an anion, and each electron beyond charge +1 lies on the stack's own atoms beside it.", "HSE06": 4.81, "HISS": 5.48, "r²SCAN": 4.02}, {"member": "0.8 Å into the amorphous SiO₂ from interface 1, monoclinic HfO₂(001) under amorphous SiO₂ (started beside O227)", "note": "In HSE06's charge 0 the H is no atom or hydride, but still a proton on an anion, and each electron beyond charge +1 lies on the stack's own atoms beside it.", "HSE06": 4.56, "HISS": 5.21, "r²SCAN": 3.74}, {"member": "1.3 Å into the amorphous SiO₂ from interface 1, monoclinic HfO₂(001) under amorphous SiO₂ (started beside O191)", "note": "In HSE06's charge 0 the H is no atom or hydride, but still a proton on an anion, and each electron beyond charge +1 lies on the stack's own atoms beside it.", "HSE06": 5.0, "HISS": 5.66, "r²SCAN": 4.13}, {"member": "1.5 Å into the amorphous SiO₂ from interface 1, monoclinic HfO₂(001) under amorphous SiO₂ (started beside O266)", "note": "In HSE06's charge 0 the H is no atom or hydride, but still a proton on an anion, and each electron beyond charge +1 lies on the stack's own atoms beside it.", "HSE06": 4.66, "HISS": 5.34, "r²SCAN": 3.93}, {"member": "2.3 Å into the amorphous SiO₂ from interface 1, monoclinic HfO₂(001) under amorphous SiO₂ (started beside O211)", "note": "In HSE06 these atoms have left their sites in the clean stack, by up to 1.9 Å: in charge 0 and −1, O211. The energies and levels of such a charge include that rearrangement. In charge −1 the atoms ended in different forms in HSE06 and r²SCAN, so part of their difference is one of structure. In HSE06's charge 0 the H is no atom or hydride, but still a proton on an anion, and each electron beyond charge +1 lies on the stack's own atoms beside it.", "HSE06": 4.55, "HISS": 5.14, "r²SCAN": 3.74}, {"member": "5.2 Å into the amorphous SiO₂ from interface 2, monoclinic HfO₂(001) over amorphous SiO₂ (started beside O257)", "HSE06": 5.62, "HISS": 6.4, "r²SCAN": 4.78}], "agreement": {"margin": 0.05, "all methods": {"on_each_member's_sign": {"agree": 7, "disagree": 0}, "on_each_pair's_order": {"agree": 20, "disagree": 0, "too_close_to_tell": 1}}, "HISS against HSE06": {"on_each_member's_sign": {"agree": 7, "disagree": 0}, "on_each_pair's_order": {"agree": 20, "disagree": 0, "too_close_to_tell": 1}, "mean_difference": 0.679, "mean_absolute_difference_as_percent_of_the_mean_size": 13.7, "mean_absolute_difference_in_changes_between_members_as_percent_of_their_mean_size": 13.9}, "r²SCAN against HSE06": {"on_each_member's_sign": {"agree": 7, "disagree": 0}, "on_each_pair's_order": {"agree": 20, "disagree": 0, "too_close_to_tell": 1}, "mean_difference": -0.81, "mean_absolute_difference_as_percent_of_the_mean_size": 16.4, "mean_absolute_difference_in_changes_between_members_as_percent_of_their_mean_size": 10.1}}}]}